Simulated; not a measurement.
{"formula": "MnSc2HfS6", "space_group": "R3", "property": "band gap and magnetic moments under pressure", "method": {"name": "r²SCAN, from cells of slightly less and more volume with the shape and atoms relaxed, at 0 K", "program": "dft", "known_error": "In our tests of r²SCAN on nine mostly stiff crystals without moments, the gap's dE/d ln V was on average 1.0 eV from the measured one and its dE/dP 7 meV per GPa, though a soft crystal's error per GPa can be many times that, and those tests say nothing of a magnet's slopes."}, "notes": ["The slopes leave out spin–orbit coupling, which can change them.", "The remaining notes are on the crystal's structure and ground state.", "r²SCAN can choose the wrong magnetic order, or give one to a crystal that really has none."], "caution": "The crystal's structure or ground state is in some doubt; see the notes after the results.", "values": {"gap_slope_with_pressure_meV_per_GPa": -37.5, "gap_slope_with_log_volume_eV": 3.15, "least_direct_gap_slope_with_log_volume_eV": 3.75, "log_moment_slope_with_log_volume": 0.1, "hydrostatic_bulk_modulus_GPa": 83.9}, "structure": {"cell": {"a": 6.414, "c": 17.565}, "sites": [["Mn", "3a", 0, 0, 0], ["Sc", "3a", 0, 0, 0.1947], ["Sc", "3a", 0, 0, 0.6974], ["Hf", "3a", 0, 0, 0.5062], ["S", "9b", -0.0024, 0.3073, 0.6007], ["S", "9b", 0.0095, 0.6916, 0.1005]], "relaxed_in": "r²SCAN", "starting_structure": "a calculated one from the Alexandria database"}, "ground_state": {"method": "r²SCAN", "program": "dft", "energy_above_hull_meV_per_atom": 57, "band_gap_eV": 1.64, "band_gap_with_spin_orbit_eV": 1.61, "magnetic_order": "antiferromagnetic"}, "notes_on_the_results": {"notes": ["With 2% less and more volume (steps of 0.02 in ln V), and the shape and atoms relaxed, in the same magnetic order, the pressure changes by +1.75 and −1.61 GPa, which is a bulk modulus of 83.9 GPa. Each 1% of volume changes a by 0.34% and c by 0.33%.", "The r²SCAN gap changes by −65 meV when squeezed and by +61 meV when stretched, so dE/d ln V is 3.15 eV and dE/dP is −37.5 meV per GPa.", "The least direct gap changes by −77 meV when squeezed and by +73 meV when stretched, so its dE/d ln V is 3.75 eV and its dE/dP is −44.7 meV per GPa.", "The integral of the spin density's size, which is 0.49 μB per atom, changes by −0.22% when squeezed and by +0.20% when stretched, so d ln m/d ln V is 0.10.", "The remaining notes are on the crystal's structure and ground state.", "Without a U, the gap in r²SCAN of a compound with moments on an open d shell can be several times too narrow."]}, "run_times": {"this_property": ["r²SCAN relaxation in a fixed cell, 5 runs (20 atoms, 108 k-points, spin-polarised): from 24 s (2 steps) to 41 s (5 steps) on 16 vCPUs (AMD EPYC), summing to 2.9 min.", "r²SCAN single point with band energies, 3 runs (20 atoms, 108 k-points, bands at 36 k-points, spin-polarised): 21 to 45 s each on 16 vCPUs (AMD EPYC), summing to 96 s.", "Together these used 71 vCPU-minutes."]}}